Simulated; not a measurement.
{"formula": "IrP2O7", "space_group": "P-1", "property": "band gap", "method": {"name": "HSE06, without phonons or spin–orbit coupling", "program": "The DFT code (and the DFT code for the ground state's spin–orbit coupling)", "known_error": "In our one test on a magnet of a 4d or 5d metal HSE06's gap was about 2 eV wider than the measured one, and in 44 magnetic insulators of 3d metals it missed by 0.7 eV on average."}, "notes": ["Whether the gap is direct is judged in the zone of the magnetic cell, which is twice as large as the crystal's primitive cell and folds its bands.", "Spin–orbit coupling, which is left out, may change this gap.", "An atomic sphere holds only a third to three quarters of a 4d or 5d ion's spin.", "The remaining notes are on the crystal's structure and ground state.", "The magnetic orders were compared without spin–orbit coupling, which is strong on Ir, and can change which is lowest.", "r²SCAN can choose the wrong magnetic order, or give one to a crystal that really has none."], "caution": "Some of these results are doubtful; see the notes after them.", "values": {"band_gap_eV": 1.79, "gap_type": "indirect", "least_direct_gap_eV": 1.83, "band_gap_with_spin_orbit_eV": null, "sizes_of_the_largest_moments_within_atomic_spheres_μB": {"Ir": 0.51}}, "structure": {"cell": {"a": 4.772, "b": 6.853, "c": 8.067, "alpha": 91.36, "beta": 92.03, "gamma": 106.79}, "sites": [["Ir", "1a", 0, 0, 0], ["Ir", "1h", 0.5, 0.5, 0.5], ["P", "2i", 0.0327, 0.6398, 0.2632], ["P", "2i", 0.3871, 0.7545, 0.8085], ["O", "2i", 0.1389, 0.827, 0.1631], ["O", "2i", 0.1263, 0.327, 0.5817], ["O", "2i", 0.1866, 0.5327, 0.8535], ["O", "2i", 0.2086, 0.9063, 0.822], ["O", "2i", 0.2956, 0.561, 0.3021], ["O", "2i", 0.3621, 0.2166, 0.0613], ["O", "2i", 0.4686, 0.7489, 0.6286]], "relaxed_in": "r²SCAN", "starting_structure": "a guess, made by putting other elements into another crystal's structure, and relaxing or resizing it with learned potentials"}, "ground_state": {"method": "r²SCAN", "program": "The DFT code, and the DFT code for spin–orbit coupling, in r²SCAN's locally collinear form", "energy_above_hull_meV_per_atom": 0, "band_gap_eV": 0.51, "band_gap_with_spin_orbit_eV": 0.5, "magnetic_order": "antiferromagnetic"}, "notes_on_the_results": {"notes": ["HSE06 can hold up moments and open a false gap in a compound of a 4d or 5d metal that is really a metal, as many ruthenates and molybdates are.", "HSE06 with spin–orbit coupling isn't set up here for magnets. The change that the coupling makes in r²SCAN would leave a gap of 1.78 eV, but what it does to this partly filled shell there needn't hold in HSE06.", "The remaining notes are on the crystal's structure and ground state.", "Spin–orbit coupling takes the ground state's largest spin moment from 0.44 to 0.24 μB.", "The two runs' gaps are 0.52 eV with the coupling and 0.53 eV without it, and the gap that is given adds that change to the ground state's own. With the coupling, single spins ended up to 76° from their starting order and axis, so its changes include that.", "With spin–orbit coupling, Ir's spin density can point many ways within each atom, and r²SCAN has no unique form for that. The run with it takes the locally collinear form, which follows the spin's direction at each point. The gap and Ir's spin can depend strongly on that choice, and on the code. The projected form, which is the DFT code's default and takes only the spin along one axis, tends to give narrower gaps, and the multicollinear form wider ones. None is known to be the most accurate."]}, "run_times": {"this_property": ["HSE06 single point with band energies (40 atoms, 18 k-points, bands at 11 k-points, spin-polarised): 96 s on 32 vCPUs (AMD EPYC)."]}}